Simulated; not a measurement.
{"step": "SiCl4* → SiCl3* + Cl*", "covered_by": "C*, 12 in the cell, or 8.9 a nm²", "face": "Mo₃Si(110)", "about": "Part of a network of reactions for the thermal atomic layer deposition of Mo3Si on itself. The slab was cut from the crystal at rev-vdW-DF2's lattice (a = 4.891 Å), and is 6.7 Å thick, with its lowest 44% of atoms held and Si outermost. In rev-vdW-DF2 it had the lowest surface energy of 15 endings of 5 low-index faces that aren't polar, each in its smallest cell, at chemical potentials midway between those of the film's equilibria with its two neighbouring solids. In rev-vdW-DF2's tests of this slab with Cl, CO and an adatom, a finer k-mesh than the energies' moved an energy of adsorption by up to 0.008 eV (0.5%), a wider cell (where the site was the same) by 0.005 eV (0.3%), and more held layers by 0.05 eV (3.1%), where the percentages are of those energies' mean size.", "method": "Plane-wave PAW DFT in our DFT code. rev-vdW-DF2 made the structures and vibrations, from starts that learned potentials proposed, and r²SCAN+rVV10, optB88-vdW and RPBE are single points on those structures. optB88-vdW is close kin to rev-vdW-DF2, so their agreement shows little. RPBE has no dispersion, so it binds large fragments too weakly, to the slab and to each other. A star marks what is adsorbed. Energies are electronic, with no zero-point energy unless they say so. PET-MAD ran with D3 dispersion. The slab is Mo48Si24, with its lowest 32 atoms held, in a cell of 1.35 nm² by 25 Å, with a dipole correction. Its k-mesh is 2×2 shifted for structures and 3×3 shifted for energies, which are extrapolated from a Gaussian smearing of 0.2 eV. Each energy had a search for lower electronic states. rev-vdW-DF2's also tested for a magnet, and the other methods have spin only where it found one. In a bond or a structure the slab's atoms are marked (s) and the layer's (l), and z is from the slab's highest atom under the layer alone. Atoms count as bonded within 1.22 times the sum of their covalent radii plus 0.1 Å, and hollows of different stacking aren't told apart. Wavenumbers are with the slab held still, so by the reduced mass the stretch of a bond to one of its atoms is too low, by up to about half where that atom is much the lighter. The layer is held still too, so the stretch of a heavy atom's bond to one of its light atoms can be several times too low. The layer's copies are spectators, and whatever the equation names is added to them. Every structure has that same count, which stay whole on the slab but are arranged anew, and its energy is taken against the layer alone, as its own search arranged it, which needn't be the lowest way. What is added can squeeze the spectators into the rest of a small cell, which can cost more than on a wide face at this coverage. Only a metal atom that is added, bare or in a complex, may bond to spectators, and not if one of its ligands is their like. Any other bond to one counts as another species, and so as another step. Whether such a layer would form, or last at a process's temperature, isn't tested here. Each reactant and product is at its lowest found, in a cell of its own with the whole layer. But SiCl4* was sought by landing the free molecule, so a lower form may lie behind a barrier. A path may pass through such a form, and the values still count from the given one.", "the_layer_alone_in_rev-vdW-DF2": {"copies_by_their_bonds": {"C to 2 Mo and 2 Si": 6, "C to 3 Mo and 1 Si": 2, "C to 4 Mo and 1 Si": 2, "C to 5 Mo and 1 Si": 2}, "copies_under_a_slab_atom": 4, "it_rebuilds_the_face": "It moves atoms of the slab by up to about 1.6 Å."}, "search": "The learned potential PET-MAD began 18 scans and 40 guesses with the bonds half made, tried tops in 112 further arrangements of the spectators, and refined the lowest. DFT tried 3 of its lowest paths, and a lower one may exist. Moves between sites, of the spectators too, are taken to be faster than the step.", "known_errors": ["Against 15 barriers of small molecules on Ru, Rh, Ir and NiAl, derived from measurements (three are those of functionals that match molecular beams, one of them RPBE), the mean absolute error was 0.41 eV (46% of the mean size) in rev-vdW-DF2, 0.50 (55%) in r²SCAN+rVV10, 0.35 (39%) in optB88-vdW and 0.16 (18%) in RPBE. On average rev-vdW-DF2 put the 7 from the gas 0.56 eV (77%) too low, the 5 splittings on the surface 0.29 eV (31%) too low and the 3 recombinations 0.28 eV (22%) too high. In rev-vdW-DF2, 29 differences between them of over 0.2 eV (0.87 on average) were 58% off, and 86% had the right sign. So rev-vdW-DF2 missed our pass mark (0.2 eV and 25%, with differences under 50% off and 85% right in sign). RPBE met it. Trends between faces are barely tested. No measured case had a halogen, a precursor or a large ligand, or was on Mo or a silicide.", "That check is of clean faces. Among spectators only two values were checked, water's binding among O on Ru and CO's barrier to burning among O on Rh (with 0.44 of a layer, against the measured 0.5), and the mean absolute error was 0.18 eV (20% of the mean size) in rev-vdW-DF2, 0.33 (37%) in r²SCAN+rVV10, 0.18 (21%) in optB88-vdW and 0.27 (30%) in RPBE. These are too few for a pass.", "A lower arrangement may exist. A fragment that is no step's reactant has seldom had such a start.", "Of 161 random states and tops on covered faces, a search twice as long from another seed found one lower by over 0.1 eV for 29 (18%), by 1.12 eV at most, and only a higher one for 25. It found one for 1 of the 2 that had none.", "In 14 random cases with no spin in the narrower cells, VASP's r²SCAN+rVV10 gave the saddles' heights over their two ends within 0.008 eV of this program's on average (1.0% of their mean size), and 0.04 eV at worst."], "outcome": "The top is a saddle that was converged on DFT's forces, with a negative curvature along its mode. DFT relaxations from its two sides gave the structures before and after it. Those could stop at 0.05 eV/Å, so either may be a shelf and no true minimum.", "top_above_the_reactants_eV": {"covered": {"rev-vdW-DF2": 0.51, "r²SCAN+rVV10": 0.62, "optB88-vdW": 0.51, "RPBE": 0.85, "range": "0.34 eV, 55% of their mean size (0.11 eV without RPBE)"}, "clean": {"rev-vdW-DF2": 0.26, "r²SCAN+rVV10": 0.35, "optB88-vdW": 0.33, "RPBE": 0.62}}, "top_above_the_free_molecule_eV": {"covered": {"rev-vdW-DF2": 0.07, "r²SCAN+rVV10": 0.13, "optB88-vdW": -0.06, "RPBE": 1.12, "range": "1.18 eV, 342% of their mean size (0.19 eV without RPBE)", "signs": "differ"}, "clean": {"rev-vdW-DF2": -0.17, "r²SCAN+rVV10": -0.12, "optB88-vdW": -0.21, "RPBE": 0.92}}, "top_above_the_products_eV": {"covered": {"rev-vdW-DF2": 1.72, "r²SCAN+rVV10": 1.83, "optB88-vdW": 1.76, "RPBE": 1.96, "range": "0.24 eV, 13% of their mean size (0.11 eV without RPBE)"}, "clean": {"rev-vdW-DF2": 1.47, "r²SCAN+rVV10": 1.39, "optB88-vdW": 1.47, "RPBE": 1.41}}, "reaction_energy_eV": {"covered": {"rev-vdW-DF2": -1.21, "r²SCAN+rVV10": -1.21, "optB88-vdW": -1.24, "RPBE": -1.11, "range": "0.13 eV, 11% of their mean size (0.03 eV without RPBE)", "signs": "agree"}, "clean": {"rev-vdW-DF2": -1.21, "r²SCAN+rVV10": -1.04, "optB88-vdW": -1.14, "RPBE": -0.78}}, "rates": {"about": "By transition-state theory, at kT/h over the highest in free energy of the top and the two sides, with no tunnelling, diffusion or count of equivalent paths. Where two fragments meet, a constant is per site, and is to be multiplied by both coverages. The adsorbate's atoms vibrate harmonically on a rigid slab, with imaginary modes and those under 50 cm⁻¹ raised to that, which understates the entropy of what is loosely bound. They leave out the layer's own vibrations and the entropy of its arrangements.", "°C": [200, 300, 400], "forward": {"rev-vdW-DF2_zero_point_change_to_the_top_eV": -0.02, "rev-vdW-DF2_prefactor_over_the_top_at_300_°C_per_s": "1.1e+12", "log10_rate_constant_per_s": {"rev-vdW-DF2": [6.8, 7.7, 8.4], "r²SCAN+rVV10": [5.6, 6.8, 7.6], "optB88-vdW": [6.8, 7.7, 8.4], "RPBE": [3.2, 4.8, 5.9], "range": [3.6, 2.9, 2.5], "range_without_RPBE": [1.2, 0.9, 0.8]}}, "backward": {"rev-vdW-DF2_zero_point_change_to_the_top_eV": -0.01, "rev-vdW-DF2_prefactor_over_the_top_at_300_°C_per_s": "2.1e+12", "log10_rate_constant_per_s": {"rev-vdW-DF2": [-5.9, -2.7, -0.5], "r²SCAN+rVV10": [-7.1, -3.7, -1.3], "optB88-vdW": [-6.4, -3.1, -0.8], "RPBE": [-8.5, -4.9, -2.3], "range": [2.6, 2.2, 1.8], "range_without_RPBE": [1.2, 1.0, 0.8]}}, "from_the_gas": {"about": "Of an ideal gas that is trapped at every collision, and then either leaves or takes this step, on 15 sites a nm². It assumes a free way to where the path begins, which may be a ready hole in the layer, so the real chance may be orders of magnitude lower.", "collisions_per_site_and_s_at_10_Pa": [6200.0, 5600.0, 5200.0], "log10_chance_per_collision_if_the_way_in_is_free": {"rev-vdW-DF2": [-4.8, -4.5, -4.2], "r²SCAN+rVV10": [-5.5, -5.0, -4.7], "optB88-vdW": [-3.5, -3.4, -3.3], "RPBE": [-16.0, -13.7, -12.1], "range": [12.5, 10.3, 8.8], "range_without_RPBE": [2.0, 1.6, 1.4]}}}, "in_rev-vdW-DF2": {"apart": {"SiCl4*": "it lies clear of the slab", "Cl*": "Cl to 1 Si", "SiCl3*": "Si to 1 Si"}, "along_the_path": {"before": {"eV_against_the_top_on_the_structures_mesh": -0.45, "parting_Si2–Cl5_Å": 2.04, "bonded": "it lies clear of the slab"}, "top": {"eV_against_the_top_on_the_structures_mesh": 0.0, "parting_Si2–Cl5_Å": 2.13, "bonded": "Si to 1 Si; Cl to 1 Mo"}, "after": {"eV_against_the_top_on_the_structures_mesh": -0.75, "parting_Si2–Cl5_Å": 3.44, "bonded": "Si to 1 Si; Cl to 1 Mo"}}, "at_the_top": {"bonds_to_the_slab_Å": {"Si2–Si(s)": [2.87], "Cl5–Mo(s)": [2.85]}, "own_bonds_Å": {"Cl1–Si2": 2.08, "Si2–Cl3": 2.08, "Si2–Cl4": 2.07, "Si2–Cl5": 2.13}, "bader_charge_e": -0.2, "bader_charges_e": {"Cl1": -0.72, "Si2": 2.62, "Cl3": -0.71, "Cl4": -0.71, "Cl5": -0.69}, "work_function_eV": {"the_layer_alone": 4.73, "with_it": 5.04}, "wavenumbers_cm-1": "100i 25 31 50 72 80 128 135 167 205 219 325 476 498 546", "to_the_nearest_spectators_Å": ["Cl5–C(l) 3.12", "Cl5–C(l) 3.21", "Cl5–C(l) 3.27"], "structure_Å": "Cl1 0.00 0.00 1.70; Si2 1.00 -1.75 2.22; Cl3 0.13 -2.14 4.06; Cl4 2.99 -1.58 2.76; Cl5 0.39 -3.55 1.27; Si(s) 2.15 -1.23 -0.36; Mo(s) 0.14 -4.02 -1.53; C(l) -1.64 -4.87 -0.69; C(l) 1.83 -5.03 -1.19; C(l) 0.77 -1.88 -1.51"}}, "notes": ["On the clean face, the reactants are still whole on both sides of the saddle, so it only changes how they're bound.", "In RPBE the reactant lies above the free molecule at this structure, so barriers and rates from that state mean little there."], "doubts": ["Some of these results are doubtful; see the notes after them."], "notes_on_the_results": {"doubts": ["SiCl4*, with the layer, moves an atom of the slab by about 1.58 Å, so it doesn't simply lie on the face as that was cut.", "Cl*, with the layer, moves an atom of the slab by about 1.6 Å, so it doesn't simply lie on the face as that was cut.", "SiCl3*, with the layer, moves an atom of the slab by about 1.59 Å, so it doesn't simply lie on the face as that was cut.", "In rev-vdW-DF2 1 of 5 starts of SiCl3* didn't stay as they were. The lowest of those became SiCl2* + Cl*, 0.17 eV below the given state, which may be short-lived.", "The top, with the layer, moves an atom of the slab by about 1.58 Å, so it doesn't simply lie on the face as that was cut."]}, "run_times": ["a search for a fragment's layers with the learned potential PET-MAD (92 atoms): 2,992 s on 16 vCPUs (AMD EPYC).", "anneals by molecular dynamics, and relaxations with a learned potential, and not DFT (84 atoms): 124 s on one shared H100.", "relaxations with a learned potential, and not DFT (84 atoms): 2 s on one shared H100.", "rev-vdW-DF2 relaxation of a slab in our DFT code, 5 runs (84 atoms): 95 to 134 s each on 16 vCPUs (AMD EPYC).", "rev-vdW-DF2 single point on a slab in our DFT code, with a search for lower electronic states, 4 runs (84 to 89 atoms): 30 to 474 s each on 16 vCPUs (AMD EPYC).", "a search for a fragment's poses with the learned potential PET-MAD (77 atoms): 465 s on 16 vCPUs (AMD EPYC).", "a search for a step's saddles with the learned potential PET-MAD, 2 runs (77 to 89 atoms): 1,714 to 1,916 s each on 16 vCPUs (AMD EPYC).", "a search for a fragment's poses among spectators with the learned potential PET-MAD (89 atoms): 486 s on 16 vCPUs (AMD EPYC).", "rev-vdW-DF2 search for a saddle and its ends in our DFT code, with the learned potential PET-MAD choosing the steps (89 atoms): 1,177 s on 16 vCPUs (AMD EPYC).", "r²SCAN+rVV10 single point on a slab in our DFT code, with a search for lower electronic states, 2 runs (84 to 89 atoms): 147 to 344 s each on 16 vCPUs (AMD EPYC, Intel Xeon).", "optB88-vdW single point on a slab in our DFT code, with a search for lower electronic states, 2 runs (84 to 89 atoms): 82 to 99 s each on 16 vCPUs (AMD EPYC, Intel Xeon).", "RPBE single point on a slab in our DFT code, with a search for lower electronic states, 2 runs (84 to 89 atoms): 49 to 154 s each on 16 vCPUs (AMD EPYC, Intel Xeon).", "rev-vdW-DF2 force constants of an adsorbate by finite differences in our DFT code (89 atoms): 688 s on 16 vCPUs (Intel Xeon)."]}